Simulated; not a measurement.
{"formula": "BaBiAlSe4", "space_group": "P2_1/m", "property": "refractive index and optical absorption", "method": {"name": "r²SCAN+rVV10 by independent particles, moved to HSE06's gap, without excitons, local fields, phonons or spin–orbit coupling", "program": "dft", "known_error": "In our tests on 54 crystals with direct gaps over 1.2 eV, it missed the refractive index measured below the gap by 3% on average, while Abbe numbers were about a quarter too high, and absorption near the edge was often only half the measured."}, "notes": ["If p, d or f levels of Bi form a band edge, spin–orbit coupling mixes them, which can brighten a weak or forbidden transition, though not one that parity forbids, and can shrink the spread between polarisations.", "The onsets share the error of HSE06's gap. In our tests on 56 compounds of Tl, Pb or Bi, HSE06 without spin–orbit coupling missed the measured gap by 0.5 eV on average, and was usually too wide.", "Coordinates of k are in the reciprocal axes of the conventional cell.", "The remaining notes are on the crystal's structure and ground state.", "Without spin–orbit coupling, the gap in r²SCAN+rVV10 of a compound of Pb, Bi or Po can be far wider than the real one, as it is in PbTe and Bi₂Te₃.", "With spin–orbit coupling a gap in r²SCAN+rVV10 is usually too narrow, so it needn't be nearer the real one than the gap without."], "caution": "Some of these results are doubtful; see the notes after them.", "values": {"refractive_index_at_long_wavelengths": 2.8, "electronic_permittivity": 7.84, "refractive_index_at_589_nm": 3.2, "refractive_index_at_589_nm_by_polarisation": {"along b": 3.18, "perpendicular to the bc plane": 3.19, "along c": 3.24}, "birefringence_at_long_wavelengths": 0.151, "birefringence_at_589_nm": 0.062, "abbe_number": null, "onset_of_direct_absorption_at_1_per_μm_eV": 2.41, "onset_above_band_gap_eV": 0.34, "onset_of_direct_absorption_at_10_per_μm_eV": 2.58, "direct_absorption_at_589_nm_per_μm": 0, "efficiency_of_an_ideal_solar_cell_0.5_μm_thick_by_direct_absorption_percent": 12.6}, "structure": {"cell": {"a": 6.877, "b": 7.056, "c": 8.725, "beta": 107.96}, "sites": [["Ba", "2e", 0.2444, 0.25, 0.4411], ["Bi", "2e", 0.2685, 0.25, 0.9635], ["Al", "2e", 0.726, 0.25, 0.8174], ["Se", "2e", 0.9239, 0.25, 0.6409], ["Se", "2e", 0.9371, 0.25, 0.0878], ["Se", "4f", 0.5052, 0.0086, 0.2297]], "relaxed_in": "r²SCAN+rVV10", "starting_structure": "a calculated one from the Alexandria database"}, "ground_state": {"method": "r²SCAN+rVV10", "program": "dft", "energy_above_hull_meV_per_atom": 75, "magnetic_order": "none"}, "notes_on_the_results": {"notes": ["Every transition is moved up by 0.36 eV, which makes the least direct gap 2.23 eV, as in HSE06. The band gap in HSE06 is 2.07 eV, and without phonons nothing is absorbed between the two.", "The transition across r²SCAN+rVV10's least direct gap, at the zone-boundary point k = (0.5, 0, −0.5), is weak: its Kane energy 2|p|²/m is 0.35 eV, as a mean over polarisations. The first transition at that point whose mean Kane energy is 1 eV or more lies 1.02 eV higher.", "Some polarisation reaches 1 per μm at 2.37 eV, and at 2.51 eV all of them do, a spread of 0.14 eV. The first polarisation lies along b and the last nearly perpendicular to the bc plane, 90° apart.", "Up to 9 eV, the mean ε₂, smoothed by 0.1 eV, has a peak of 14 at 4.1 eV.", "The mean index rises by 0.6903 from 656 to 486 nm, for an Abbe number of 3.2, which doesn't count, since the crystal absorbs at or near those wavelengths.", "Sunlight (AM1.5G) offers 13.1 mA/cm² above the band gap of 2.07 eV, of which a film 500 nm thick on a mirror, with no reflection at its front, absorbs 7.8 by direct transitions. With only the radiative loss of a perfect absorber with that gap, a film's efficiency would be 12.6%.", "Spin–orbit coupling, which is left out, narrows the least direct gap by 0.45 eV, and may move the onsets by as much. The absorption at 589 nm could then be much stronger. A solar cell's efficiency could be far from this one."]}, "run_times": {"this_property": ["HSE06 single point with band energies (14 atoms, 24 k-points, bands at 7 k-points): 34 s on 16 vCPUs (AMD EPYC).", "r²SCAN+rVV10 single point with independent-particle optics (14 atoms, 48 k-points, 24-point k-mesh for the optics, 174 bands, k·p interpolation between the k-points): 2.1 min on 4 vCPUs (AMD EPYC).", "r²SCAN+rVV10 single point with independent-particle optics (14 atoms, 48 k-points, 1 k-point for the optics, 37 empty bands): 44 s on 4 vCPUs (AMD EPYC).", "Together these used 20 vCPU-minutes."]}}